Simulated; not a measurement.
{"formula": "SrIn6Sn5", "space_group": "Immm", "property": "Mössbauer parameters", "of": {"nucleus": "119Sn"}, "method": {"name": "r²SCAN", "program": "dft", "known_error": "In our tests its isomer shifts missed 27 measured ones by 0.12 mm/s on average, and its splittings were typically a quarter off, and too large for tin(II)."}, "notes": ["The parameters are for atoms at rest. Velocities are for the γ ray of 23.87 keV. The splitting has the sign of eQVzz, for the excited level's tabulated quadrupole moment Q of −132 mb (Stone, IAEA, INDC(NDS)-0833, 2021). A site's number counts its element's sites in the structure's order.", "The isomer shift is against CaSnO₃ or SnO₂, from the density at the nucleus by a straight line that is fitted to the measured shifts of 27 sites. How well it ranks similar crystals hasn't been tested.", "Spin–orbit coupling is left out, which can move the gradients at and beside In and Sn. In our tests it moved some heavy elements' by next to nothing, and Bi's in Bi₂Se₃ by over half.", "Where the asymmetry is near 1, the signs and Vzz's axis say little.", "The remaining notes are on the crystal's structure and ground state.", "r²SCAN puts grey tin, the reference for Sn, about 0.1 eV per atom too far below white tin, the metal (against the real difference in Mehl et al., arXiv:2010.07168). So a metal's formation energy can be about 0.1 eV too high for each Sn atom, as our fit to measured intermetallics also finds, with a wide scatter. That changes its energy above the hull only where elemental Sn is a competing phase."], "structure": {"cell": {"a": 4.387, "b": 10.287, "c": 14.745}, "sites": [["Sr", "2a", 0, 0, 0], ["In", "4h", 0, 0.2321, 0.5], ["In", "8l", 0, 0.2477, 0.1691], ["Sn", "2d", 0.5, 0, 0.5], ["Sn", "4i", 0, 0, 0.3432], ["Sn", "4j", 0.5, 0, 0.1914]], "relaxed_in": "r²SCAN", "starting_structure": "a calculated one from the Alexandria database"}, "values": {"sites": {"Sn1": {"isomer_shift_mm_per_s": 2.72, "quadrupole_splitting_mm_per_s": 0.27, "Vzz_1e21_V_per_m2": -2.89, "asymmetry": 0.96, "Vzz_axis": "along a"}, "Sn2": {"isomer_shift_mm_per_s": 2.71, "quadrupole_splitting_mm_per_s": -0.12, "Vzz_1e21_V_per_m2": 1.49, "asymmetry": 0.26, "Vzz_axis": "along c"}, "Sn3": {"isomer_shift_mm_per_s": 2.65, "quadrupole_splitting_mm_per_s": -0.87, "Vzz_1e21_V_per_m2": 10.0, "asymmetry": 0.52, "Vzz_axis": "along b"}}, "mean_isomer_shift_mm_per_s": 2.69}, "ground_state": {"method": "r²SCAN", "program": "dft", "energy_above_hull_meV_per_atom": 117, "magnetic_order": "none"}, "notes_on_the_results": {"notes": ["At Sn1, a coarser mesh of k-points changes the quadrupole splitting by 0.04 mm/s.", "By Löwdin's projections, Sn1's valence shell holds 1.56 s and 2.33 p electrons, of which the p orbital along the axis of Vzz holds 0.79 electrons, and the two across it 0.77 each on average; Sn2's valence shell holds 1.57 s and 2.32 p electrons, of which the p orbital along the axis of Vzz holds 0.75 electrons, and the two across it 0.79 each on average; Sn3's valence shell holds 1.53 s and 2.42 p electrons, of which the p orbital along the axis of Vzz holds 0.72 electrons, and the two across it 0.85 each on average. These counts move charge from anions to cations, so they compare only between sites with like neighbours, and to about 0.03 electron. In our tests an imbalance of under 0.2 electron followed the gradient poorly. In a few test crystals an s electron was worth about +3.6 mm/s of shift, and a p electron −0.4."]}, "run_times": {"this_property": ["r²SCAN single point with electric field gradients, 2 runs (12 atoms): 10 s (288 k-points) and 24 s (675 k-points) on 16 vCPUs (AMD EPYC).", "r²SCAN single point (12 atoms, 288 k-points): 29 s on 16 vCPUs (AMD EPYC).", "Together these used 17 vCPU-minutes."]}}